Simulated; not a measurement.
{"series": "The resistance of grain boundaries in Rh (fcc): twist on (001)", "what_changes": "the twist angle. A member keeps its usual name, which may be another description of the same boundary.", "about": "These values are gathered from the members' own records, and the series may have further members that aren't given here. A pair of members is compared in the methods that have both. The methods disagree on it if two put it in opposite orders, each by more than any stated margin, and it's otherwise too close to tell if one is within that margin. Signs are counted likewise. A percentage is null where the mean size is within the margin. Agreement between methods doesn't show that they're right.", "quantities": [{"quantity": "the specific resistance at 300 K, in fΩ m²", "methods_and_checks": ["Landauer transmission from plane-wave DFT, in r²SCAN, PBEsol and LAK (the meta-GGA of Lebeda, Aschebrock and Kümmel), across one flat, ordered boundary that r²SCAN relaxed from potentials' proposals. The resistance leaves out the perfect crystals' ballistic one. This method missed its lab check. As a share of what measured polycrystals show for each boundary crossed, which is itself uncertain by up to twofold, the median resistance of clean coincidence boundaries was about 90% in Al, 20% in Cu and 20% in Ni. Against less certain measurements it was about 50% in Au and 80% in Mo. Aluminium's coherent twin resisted 9 times as much as in its one measurement, in each of two programs. Earlier studies by this method missed too, as real boundaries in bulk metals resisted more than the calculated ones."], "members": [{"member": "Σ13 (001) twist boundary, at 22.6°", "r²SCAN": 0.394, "PBEsol": 0.41, "LAK": 0.379}, {"member": "Σ5 (001) twist boundary, at 36.9°", "r²SCAN": 0.398, "PBEsol": 0.42, "LAK": 0.375}], "agreement": {"margin": 0.02, "all methods": {"on_each_member's_sign": {"agree": 2, "disagree": 0}, "on_each_pair's_order": {"agree": 0, "disagree": 0, "too_close_to_tell": 1}}, "PBEsol against r²SCAN": {"on_each_member's_sign": {"agree": 2, "disagree": 0}, "on_each_pair's_order": {"agree": 0, "disagree": 0, "too_close_to_tell": 1}, "mean_difference": 0.019, "mean_absolute_difference_as_percent_of_the_mean_size": 4.8, "mean_absolute_difference_in_changes_between_members_as_percent_of_their_mean_size": null}, "LAK against r²SCAN": {"on_each_member's_sign": {"agree": 2, "disagree": 0}, "on_each_pair's_order": {"agree": 0, "disagree": 0, "too_close_to_tell": 1}, "mean_difference": -0.019, "mean_absolute_difference_as_percent_of_the_mean_size": 4.8, "mean_absolute_difference_in_changes_between_members_as_percent_of_their_mean_size": null}}}]}